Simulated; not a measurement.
{"formula": "TlGeI3", "space_group": "Pnma", "property": "electronic permittivity and Born charges", "method": {"name": "HSE06 perturbation theory, with the ions held, on the structure from r²SCAN+rVV10", "program": "dft", "known_error": "In our tests of HSE06 on 19 crystals without moments, the electronic permittivity was typically 2% from the measured one, and at worst 35% too low."}, "notes": ["The indices and the reflectance, at normal incidence, hold well below the gap and above the vibrations, and the polarisability is by Clausius and Mossotti's relation. A single permittivity is a mean over directions, and the single index and the reflectance follow from the mean electronic permittivity. The principal indices are listed lowest first, and the birefringence is their spread.", "Tensors have x along a and y in the plane of a and b, and a Born tensor is that of the atom at its site's listed position, with a row for each direction of the field. An element's sites are numbered in the structure's order.", "The structure's stability wasn't tested in HSE06.", "The values leave out spin–orbit coupling.", "The remaining notes are on the crystal's structure and ground state.", "Without spin–orbit coupling, the gap in r²SCAN+rVV10 of a halide of Tl or Pb is typically about 10% too narrow.", "With spin–orbit coupling a gap in r²SCAN+rVV10 is usually too narrow, so it needn't be nearer the real one than the gap without."], "caution": "Some of these results are doubtful; see the notes after them.", "structure": {"cell": {"a": 10.13, "b": 4.364, "c": 16.224}, "sites": [["Tl", "4c", 0.0629, 0.25, 0.172], ["Ge", "4c", 0.3375, 0.25, 0.9406], ["I", "4c", 0.2083, 0.25, 0.7853], ["I", "4c", 0.3364, 0.25, 0.5082], ["I", "4c", 0.4788, 0.25, 0.114]], "relaxed_in": "r²SCAN+rVV10", "starting_structure": "a calculated one from the Materials Project"}, "values": {"electronic_permittivity": 6.98, "refractive_index": 2.64, "principal_refractive_indices": [2.588, 2.614, 2.723], "birefringence": 0.135, "reflectance_below_the_gap": 0.203, "electronic_polarisability_Å3_per_formula_unit": 28.5, "electronic_permittivity_tensor": [[6.7, 0, 0], [0, 7.41, 0], [0, 0, 6.84]], "born_charges_e": [{"site": "Tl", "mean": 2.24, "tensor": [[2.33, 0, -0.15], [0, 1.81, 0], [0.22, 0, 2.59]]}, {"site": "Ge", "mean": 3.89, "tensor": [[3.3, 0, 0.74], [0, 5.03, 0], [0.35, 0, 3.34]]}, {"site": "I1", "mean": -1.85, "tensor": [[-2.08, 0, -0.58], [0, -1.16, 0], [-0.44, 0, -2.32]]}, {"site": "I2", "mean": -2.15, "tensor": [[-1.69, 0, -0.81], [0, -3.11, 0], [-0.66, 0, -1.65]]}, {"site": "I3", "mean": -2.13, "tensor": [[-1.86, 0, -0.32], [0, -2.57, 0], [-0.11, 0, -1.96]]}]}, "ground_state": {"method": "r²SCAN+rVV10", "program": "dft", "energy_above_hull_meV_per_atom": 0, "magnetic_order": "none"}, "notes_on_the_results": {"notes": ["Those differ slightly, which adds to the error of any difference between the runs, and can by itself fail a check.", "The field's first k-mesh was too coarse, so HSE06's response is from a finer one.", "The remaining notes are on the crystal's structure and ground state.", "Only estimates put some other structures of this formula higher, so one may still be lower. They rest partly on a stored DFT result in the DFT code's r²SCAN, shifted by a fit to the scale of the DFT code's r²SCAN+rVV10, and partly on a structure that a learned potential relaxed, and DFT didn't.", "The ground state's band edges weren't searched for again with spin–orbit coupling, so its gap with that may be too wide."]}, "run_times": {"this_property": ["HSE06 single point (20 atoms, 8 k-points): 33 s on 16 vCPUs (AMD EPYC).", "HSE06 DFPT permittivity and Born charges with their ground state (20 atoms, 8 k-points): 24 min on 32 vCPUs (AMD EPYC).", "r²SCAN DFPT permittivity and Born charges with their ground state (20 atoms, 8 k-points): 2.2 min on 16 vCPUs (AMD EPYC).", "r²SCAN DFPT permittivity and Born charges with their ground state (20 atoms, 30 k-points, further k-points of its own for the field's response): 69 s on 16 vCPUs (AMD EPYC).", "HSE06 DFPT permittivity and Born charges with their ground state (20 atoms, 32 k-points, further k-points of its own for the field's response): 4.3 min on 32 vCPUs (AMD EPYC).", "Together these used 16 vCPU-hours."]}}